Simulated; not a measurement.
{"material": "amorphous SiO₂/largely crystalline HfO₂ with an oxide layer of 75% P and 25% Y", "family": "dipole layers between amorphous silica and largely crystalline hafnia", "design": {"dopant": "P", "codopant": "Y", "share": 25}, "added_cations_1e14_per_cm2": {"P": 5.44, "Y": 1.81}, "method": "Learned potentials made this structure. NEP89 quenched the two films, and PET-MAD relaxed them, and then, with every mass set to 25 u, melted the middle of the stack at 5000 K, held it at 3200 K for 4.5 ps, cooled it to 1400 K in 9 ps and then to 100 K, and relaxed it. r²SCAN at 500 eV (PAW, Γ point, dipole correction) then relaxed it for up to 12 steps, towards 0.12 eV/Å. Atoms tagged 0 stayed where the potentials put them, and those tagged 2 moved as one body. The undoped stacks' and crystalline oxides' values were calculated beforehand in the DFT code, with the same PAW files. A threshold shift is the vacuum step of a blank, which is the same stack with a layer of HfO₂, less this stack's. Each film's order is measured by the strongest Bragg peak of its outermost 12 cations, which is 1 in a perfect crystal. With only that many atoms, even a glass has a sizeable peak by chance. They are mostly atoms that are held during the melt, so either film can be less ordered nearer the layer. A cell counts only if a chain of bonds to oxygen joins the silica to the hafnia. By our own rule, a bond is within 1.25 times the sum of two covalent radii, or 3.1 Å for Ag, Cd, Hg, Tl, Pb, Bi and Po. This test wasn't applied to the blank's cells, or to those of the check against measurements. In trials with P alone, no chain of bonds joined the silica to the hafnia in 3 of 16 cells. The shift of such a cell is that of two separate faces with the oxide between them, and not of a bonded gate stack.", "check_against_measurements": "This method missed its check: for six elements, differences between mean shifts were 0.32 V off, where 0.25 was allowed and predicting no change gives 0.44. That supports a large change's direction, and not its size. The other quantities are unchecked. No measured shift was compared for P. Measured with Y alone, in other stacks: −0.14 V for 0.1 nm of its oxide, and −0.22 V for 0.7 nm (Zheng et al., IEEE Transactions on Electron Devices, 2022).", "limits": "There is no silicon channel, gate metal or fixed charge, and the layer was put at the interface by hand. The potentials have no explicit long-range electrostatics. PET-MAD's energies favour large dipoles more than r²SCAN's do, so it probably exaggerates differences between layers. The slab's free faces can set its gap. The melt's height is fixed by an assumed volume for each oxide, which the added thickness mostly repeats.", "zero_of_the_shifts": "The blank only adds HfO₂ to HfO₂, which should shift nothing, yet its vacuum step lies 0.26 ± 0.05 V from that of the stack with no layer, for an unknown cause. So the zero of these shifts is unsure by about that much, and those from the blank were mostly more negative than the measured ones.", "threshold_shift_of_all_cells_V": {"mean": -0.42, "standard_error": 0.111, "cells": 114, "mean_from_the_stack_with_no_layer": -0.139}, "r2SCAN": {"vacuum_step_hafnia_less_silica_eV": -2.753, "slab_gap_eV": 3.529, "highest_filled_state_shares": {"Si": 0.01, "O": 0.94, "Hf": 0.01, "Y": 0.0, "P": 0.04}, "lowest_empty_state_shares": {"Si": 0.0, "O": 0.39, "Hf": 0.61, "Y": 0.0, "P": 0.0}, "threshold_shift_V": 0.448, "largest_force_left_eV_per_angstrom": 0.982, "dopants": {"P": {"effective_coordination_number": 3.88, "oxygen_bond_angstrom": 1.537, "share_of_its_oxygens_on_Si": 0.3, "share_of_its_oxygens_on_Hf": 0.39}, "Y": {"effective_coordination_number": 5.07, "oxygen_bond_angstrom": 2.277, "share_of_its_oxygens_on_Si": 0.4, "share_of_its_oxygens_on_Hf": 0.2}}, "strongest_Bragg_peak_of_the_outermost": {"Hf": 1.0, "Si": 0.61}, "fewest_bonds_to_cut_to_part_the_films": 4, "Si_O_Si_bridges": 43, "oxygens_on_one_Si": 10, "O_O_bonds": 0}, "structure_from_the_learned_potentials": {"cell_angstrom": [10.5, 10.5, 30.0], "elements": "Si O Si Si Si O O Si O O Si O O O O O Si O Si O O O O Si O Si Si O O O O Si O O O Si Si Si O O O Si Si Si Si O Si O O O O O O Si O O Si O O O O O O O O O Si O O Si O O Hf Hf O O O O Hf O Hf O O O O O O O Hf O O O O Hf Hf O O O Hf Hf O O Hf Hf O O O Hf O O O O O O O Hf Hf O Hf O O O O O O O O Hf O Hf O Hf Hf O O Hf O Hf O Hf O Hf Hf O Y O O Y O P O O O O O P P O O O P O P O O O O O O P", "tags": "00010100000110000111010101100011010000111011011010101100001101001110101121222121112211121121222212212221221122112221221111221112121121122122111111111111111111111111111111", "positions_angstrom": [[4.517, 4.554, 6.25], [3.075, 4.313, 6.943], [4.161, 9.939, 6.267], [6.347, 8.128, 12.206], [8.043, 7.101, 6.333], [4.136, 0.458, 10.306], [4.951, 3.144, 5.593], [3.866, 0.668, 8.748], [1.1, 3.578, 8.61], [8.564, 9.489, 8.698], [5.426, 1.963, 6.61], [9.955, 2.813, 13.285], [3.68, 2.543, 11.865], [9.339, 2.092, 8.338], [1.422, 2.11, 6.503], [8.844, 5.83, 5.736], [1.598, 0.598, 7.083], [5.843, 8.925, 13.48], [4.238, 1.044, 11.792], [7.245, 8.719, 10.982], [9.036, 8.365, 6.395], [4.808, 4.887, 12.071], [6.899, 2.22, 7.176], [9.153, 3.505, 12.072], [2.257, 0.732, 8.562], [4.683, 6.083, 10.924], [8.457, 9.561, 10.342], [7.51, 6.721, 7.83], [4.508, 1.939, 7.964], [8.569, 0.456, 6.441], [0.816, 6.844, 11.654], [8.46, 6.286, 13.348], [5.689, 4.797, 7.357], [2.18, 4.637, 12.483], [2.621, 10.382, 6.048], [6.006, 6.187, 8.129], [9.541, 4.578, 6.452], [8.461, 1.982, 6.957], [3.095, 6.186, 10.644], [5.674, 5.866, 9.668], [7.037, 6.747, 12.79], [9.264, 9.726, 7.231], [3.617, 3.925, 12.68], [2.259, 6.24, 12.079], [1.624, 3.633, 7.057], [1.115, 9.101, 12.904], [0.036, 8.144, 12.199], [5.227, 0.574, 5.795], [5.042, 7.546, 11.471], [0.638, 4.596, 6.192], [0.882, 0.89, 13.951], [5.017, 7.252, 7.408], [9.827, 8.993, 11.002], [1.953, 10.258, 13.607], [9.304, 4.631, 8.085], [4.519, 5.859, 5.259], [5.155, 7.275, 5.782], [0.322, 10.137, 7.276], [3.759, 3.762, 16.854], [3.276, 0.182, 12.774], [6.736, 7.377, 5.398], [8.271, 5.751, 14.91], [4.384, 8.617, 5.36], [4.37, 9.854, 7.906], [8.971, 5.047, 12.478], [9.792, 3.463, 10.576], [9.947, 1.557, 14.331], [8.979, 3.137, 5.935], [3.012, 6.986, 13.283], [10.008, 3.449, 8.97], [5.881, 1.044, 12.133], [8.534, 0.833, 14.371], [3.749, 3.054, 23.221], [1.919, 6.789, 20.606], [8.992, 1.643, 22.736], [3.751, 1.682, 24.695], [2.002, 4.172, 22.919], [5.083, 10.358, 19.747], [0.25, 3.057, 23.216], [7.169, 2.89, 21.113], [5.659, 1.587, 20.592], [0.722, 6.446, 16.31], [5.497, 1.643, 22.735], [3.747, 6.942, 24.666], [3.772, 3.503, 14.276], [0.364, 8.182, 21.018], [7.192, 8.057, 21.1], [2.004, 9.428, 22.907], [5.647, 6.781, 20.537], [5.148, 5.081, 19.512], [7.249, 4.502, 24.74], [0.152, 5.646, 20.894], [3.746, 4.5, 24.741], [0.252, 8.312, 23.187], [5.497, 5.65, 24.305], [8.998, 4.169, 22.924], [5.608, 2.686, 18.872], [3.755, 9.738, 24.725], [9.002, 0.387, 24.313], [0.437, 9.412, 19.352], [5.497, 4.17, 22.929], [0.251, 4.502, 24.734], [7.252, 8.308, 23.191], [3.742, 3.722, 18.852], [0.248, 6.942, 24.659], [5.495, 6.897, 22.713], [3.778, 2.549, 20.91], [9.05, 6.982, 20.522], [5.506, 9.426, 22.91], [2.001, 6.902, 22.709], [1.929, 2.751, 19.048], [5.527, 7.981, 18.944], [7.246, 1.684, 24.697], [0.253, 9.739, 24.725], [0.251, 1.683, 24.686], [9.015, 1.836, 20.524], [3.753, 8.309, 23.189], [7.246, 6.942, 24.668], [7.104, 4.173, 18.831], [2.336, 10.306, 19.855], [8.943, 8.717, 19.408], [10.387, 3.729, 17.49], [8.993, 6.898, 22.71], [7.256, 9.739, 24.73], [8.919, 3.644, 19.537], [2.38, 5.179, 19.501], [0.036, 0.442, 20.676], [2.001, 5.65, 24.298], [7.488, 0.536, 20.284], [7.246, 3.056, 23.222], [0.323, 2.94, 21.066], [7.037, 9.455, 19.093], [8.999, 5.65, 24.3], [8.812, 7.32, 16.77], [2.058, 8.008, 19.029], [5.504, 0.388, 24.314], [2.005, 1.645, 22.734], [0.436, 4.276, 19.371], [9.002, 9.427, 22.908], [2.005, 0.388, 24.311], [3.787, 7.699, 20.99], [1.856, 1.538, 20.639], [3.736, 9.14, 18.795], [7.498, 5.778, 20.06], [4.606, 7.497, 14.652], [6.57, 7.381, 15.851], [7.033, 10.274, 17.408], [6.842, 1.104, 15.731], [8.095, 2.638, 17.161], [4.602, 3.965, 15.54], [3.048, 0.152, 17.434], [5.833, 3.098, 15.626], [7.694, 2.736, 12.045], [7.337, 5.357, 17.221], [9.859, 1.397, 18.43], [7.657, 6.437, 16.177], [6.998, 1.654, 11.151], [10.184, 6.419, 18.637], [2.561, 9.701, 15.051], [4.848, 5.438, 15.37], [9.621, 2.417, 17.269], [9.444, 7.569, 13.267], [10.356, 7.176, 17.229], [10.225, 1.896, 15.945], [6.433, 2.166, 9.91], [4.114, 8.69, 16.648], [8.149, 0.584, 10.929], [0.166, 8.672, 17.463], [4.704, 0.424, 15.502], [3.632, 10.093, 16.133]]}, "structure_after_r2SCAN": {"cell_angstrom": [10.5, 10.5, 30.0], "elements": "Si O Si Si Si O O Si O O Si O O O O O Si O Si O O O O Si O Si Si O O O O Si O O O Si Si Si O O O Si Si Si Si O Si O O O O O O Si O O Si O O O O O O O O O Si O O Si O O Hf Hf O O O O Hf O Hf O O O O O O O Hf O O O O Hf Hf O O O Hf Hf O O Hf Hf O O O Hf O O O O O O O Hf Hf O Hf O O O O O O O O Hf O Hf O Hf Hf O O Hf O Hf O Hf O Hf Hf O Y O O Y O P O O O O O P P O O O P O P O O O O O O P", "tags": "00010100000110000111010101100011010000111011011010101100001101001110101121222121112211121121222212212221221122112221221111221112121121122122111111111111111111111111111111", "positions_angstrom": [[4.517, 4.554, 6.25], [3.075, 4.313, 6.943], [4.161, 9.939, 6.267], [6.619, 8.351, 12.297], [8.043, 7.101, 6.333], [4.277, 0.457, 10.269], [4.951, 3.144, 5.593], [3.866, 0.668, 8.748], [1.1, 3.578, 8.61], [8.564, 9.489, 8.698], [5.426, 1.963, 6.61], [10.113, 3.02, 13.2], [3.896, 2.623, 11.708], [9.339, 2.092, 8.338], [1.422, 2.11, 6.503], [8.844, 5.83, 5.736], [1.598, 0.598, 7.083], [6.264, 9.259, 13.577], [4.442, 1.12, 11.709], [7.454, 8.824, 11.026], [9.036, 8.365, 6.395], [5.018, 5.012, 12.03], [6.899, 2.22, 7.176], [9.236, 3.653, 12.033], [2.257, 0.732, 8.562], [4.86, 6.292, 11.008], [8.63, 9.658, 10.313], [7.51, 6.721, 7.83], [4.508, 1.939, 7.964], [8.569, 0.456, 6.441], [0.982, 6.874, 11.702], [8.672, 6.439, 13.296], [5.689, 4.797, 7.357], [2.408, 4.681, 12.435], [2.621, 10.382, 6.048], [6.006, 6.187, 8.129], [9.541, 4.578, 6.452], [8.461, 1.982, 6.957], [3.286, 6.442, 10.741], [5.777, 6.076, 9.712], [7.184, 6.962, 12.977], [9.264, 9.726, 7.231], [3.857, 3.98, 12.574], [2.434, 6.308, 12.157], [1.624, 3.633, 7.057], [1.366, 9.189, 12.732], [0.241, 8.247, 12.096], [5.227, 0.574, 5.795], [5.246, 7.712, 11.728], [0.638, 4.596, 6.192], [1.236, 1.103, 13.563], [5.017, 7.252, 7.408], [10.037, 9.087, 10.882], [2.201, 10.335, 13.451], [9.304, 4.631, 8.085], [4.519, 5.859, 5.259], [5.155, 7.275, 5.782], [0.322, 10.137, 7.276], [4.663, 3.765, 16.585], [3.605, 0.208, 12.739], [6.736, 7.377, 5.398], [8.689, 5.874, 14.827], [4.384, 8.617, 5.36], [4.37, 9.854, 7.906], [9.009, 5.214, 12.33], [9.841, 3.519, 10.553], [10.244, 1.604, 14.006], [8.979, 3.137, 5.935], [3.21, 6.98, 13.393], [10.008, 3.449, 8.97], [6.082, 1.089, 12.08], [8.95, 0.707, 13.905], [4.716, 3.265, 22.772], [2.802, 6.921, 20.192], [9.96, 1.854, 22.287], [4.718, 1.893, 24.246], [2.969, 4.383, 22.47], [6.035, 10.524, 19.18], [1.218, 3.269, 22.767], [8.078, 3.065, 20.646], [6.593, 1.684, 20.16], [0.97, 6.459, 15.655], [6.465, 1.855, 22.286], [4.714, 7.153, 24.217], [4.157, 3.516, 14.121], [1.297, 8.375, 20.565], [8.176, 8.291, 20.66], [2.971, 9.64, 22.458], [6.666, 6.945, 20.122], [6.033, 5.217, 19.307], [8.217, 4.714, 24.29], [1.088, 5.828, 20.414], [4.713, 4.711, 24.292], [1.22, 8.523, 22.738], [6.465, 5.861, 23.856], [9.965, 4.38, 22.475], [6.48, 2.819, 18.533], [4.723, 9.949, 24.276], [9.97, 0.599, 23.864], [1.439, 9.585, 18.718], [6.465, 4.381, 22.48], [1.219, 4.713, 24.285], [8.22, 8.52, 22.742], [4.663, 3.86, 18.57], [1.216, 7.153, 24.21], [6.462, 7.108, 22.264], [4.718, 2.723, 20.52], [9.998, 7.232, 20.056], [6.474, 9.638, 22.461], [2.969, 7.113, 22.26], [2.864, 2.844, 18.637], [6.509, 8.119, 18.511], [8.214, 1.895, 24.248], [1.221, 9.951, 24.276], [1.219, 1.894, 24.237], [9.98, 1.944, 20.082], [4.721, 8.521, 22.74], [8.214, 7.153, 24.219], [8.019, 4.235, 18.636], [3.434, 10.338, 19.746], [9.914, 8.97, 18.932], [11.271, 3.741, 17.068], [9.961, 7.11, 22.261], [8.223, 9.95, 24.281], [9.922, 3.816, 19.269], [3.278, 5.332, 19.052], [1.04, 0.595, 20.111], [2.968, 5.861, 23.849], [8.402, 0.702, 19.788], [8.214, 3.267, 22.773], [1.31, 3.079, 20.66], [7.965, 9.652, 18.496], [9.966, 5.861, 23.851], [9.282, 7.56, 16.571], [2.88, 8.072, 18.594], [6.472, 0.599, 23.865], [2.973, 1.857, 22.285], [1.359, 4.386, 18.921], [9.969, 9.638, 22.459], [2.972, 0.599, 23.862], [4.739, 7.914, 20.465], [2.824, 1.636, 20.23], [4.64, 9.148, 18.609], [8.457, 5.938, 19.79], [5.037, 7.302, 14.505], [6.974, 7.506, 15.726], [7.728, 10.382, 16.782], [6.964, 0.534, 14.855], [8.799, 3.077, 17.116], [5.302, 3.81, 15.166], [3.048, -0.09, 17.339], [6.391, 2.79, 15.014], [7.818, 2.821, 12.044], [7.856, 5.582, 17.134], [10.537, 1.505, 18.026], [8.112, 6.623, 16.072], [7.175, 1.762, 11.096], [10.902, 6.496, 18.154], [2.643, 9.747, 14.923], [5.683, 5.26, 14.927], [10.252, 2.596, 16.949], [9.588, 7.757, 13.131], [10.903, 7.253, 16.744], [10.499, 1.936, 15.591], [6.564, 2.306, 9.895], [4.483, 8.729, 16.35], [8.316, 0.697, 10.843], [0.935, 8.678, 16.927], [4.719, 0.584, 15.512], [3.732, 10.062, 15.988]]}, "notes_on_the_results": {"note": "This is one small cell. Its step scatters from cell to cell by 0.6 to 1.2 V, depending on the layer, so only the mean of many is a prediction. A state's shares are as the DFT code divides it among the atoms, and another division would give other shares. In 26 of the 114 cells in the mean, cutting 3 bonds or fewer would part the two films. The other 88 have a mean shift of −0.44 ± 0.13 V."}, "run_times": ["melt and quench of 2 cells with the learned potential PET-MAD, 64 runs (170 atoms): 2,610 to 5,539 s each on 4 vCPUs (AMD EPYC, Intel Xeon).", "r²SCAN relaxation, 128 runs (170 atoms): 126 to 662 s each on 16 vCPUs (AMD EPYC, Intel Xeon).", "HSE06 single point, 3 runs (170 atoms): 481 to 887 s each on 16 vCPUs (AMD EPYC, Intel Xeon)."]}